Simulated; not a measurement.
{"material": "amorphous SiO₂/largely crystalline HfO₂ with an oxide layer of 50% Be and 50% C, at 3.6×10¹⁴ cations/cm²", "family": "thinner and thicker dipole layers between amorphous silica and largely crystalline hafnia", "design": {"dopant": "Be", "codopant": "C", "share": 50, "cations": 4}, "added_cations_1e14_per_cm2": {"Be": 1.81, "C": 1.81}, "method": "Learned potentials made this structure. NEP89 quenched the two films, and PET-MAD relaxed them, and then, with every mass set to 25 u, melted the middle of the stack at 5000 K, held it at 3200 K for 4.5 ps, cooled it to 1400 K in 9 ps and then to 100 K, and relaxed it. r²SCAN at 500 eV (PAW, Γ point, dipole correction) then relaxed it for up to 12 steps, towards 0.12 eV/Å. Atoms tagged 0 stayed where the potentials put them, and those tagged 2 moved as one body. The undoped stacks' and crystalline oxides' values were calculated beforehand in the DFT code, with the same PAW files. A threshold shift is the vacuum step of a blank, which is the same stack with a layer of HfO₂, less this stack's. In trials with C alone, at eight cations a cell, no chain of bonds joined the silica to the hafnia in 12 of 16 cells. The shift of such a cell is that of two separate faces with the oxide between them, and not of a bonded gate stack. About half of the carbon was free CO₂. The blank's layer has as many cations as this one. What HSE06 adds to the blank is taken from a blank with eight. No cell was tested for whether bonds still join the silica to the hafnia.", "check_against_measurements": "At this dose the method failed its check. With La, Al and Y, mean shifts from the blank were 0.165 V off, where predicting no shift gives 0.166, though the three came out in the measured order. From the stack with no layer, which wasn't the check's zero, they were 0.05 V off. The measured values were interpolated or scaled from other doses, and the other elements and quantities are unchecked at this one. No measured shift was compared for Be. No measured shift was compared for C.", "limits": "There is no silicon channel, gate metal or fixed charge, and the layer was put at the interface by hand. The potentials have no explicit long-range electrostatics. PET-MAD's energies favour large dipoles more than r²SCAN's do, so it probably exaggerates differences between layers. The slab's free faces can set its gap. The melt's height is fixed by an assumed volume for each oxide, which the added thickness mostly repeats.", "note": "This is one small glass. Its step scatters from glass to glass by 0.6 to 1.2 V, depending on the layer, so only the mean of many is a prediction. A state's shares are as the DFT code divides it among the atoms, and another division would give other shares.", "zero_of_the_shifts": "The blank only adds HfO₂ to HfO₂, which should shift nothing, yet its vacuum step lies 0.21 ± 0.05 V from that of the stack with no layer, for an unknown cause. So the zero of these shifts is unsure by about that much, and those from the blank were mostly more negative than the measured ones. This layer's mean shift is negative from the blank and positive from the stack with no layer, so the calculation doesn't show which way it moves a threshold.", "threshold_shift_of_all_cells_V": {"mean": -0.078, "standard_error": 0.097, "cells": 120, "mean_from_the_stack_with_no_layer": 0.145}, "r2SCAN": {"vacuum_step_hafnia_less_silica_eV": 0.292, "slab_gap_eV": 3.509, "highest_filled_state_shares": {"Si": 0.0, "O": 0.93, "Hf": 0.06, "Be": 0.01, "C": 0.0}, "lowest_empty_state_shares": {"Si": 0.36, "O": 0.63, "Hf": 0.0, "Be": 0.0, "C": 0.0}, "threshold_shift_V": -1.736, "largest_force_left_eV_per_angstrom": 0.201, "dopants": {"Be": {"effective_coordination_number": 2.92, "oxygen_bond_angstrom": 1.561, "share_of_its_oxygens_on_Si": 0.33, "share_of_its_oxygens_on_Hf": 0.67}, "C": {"effective_coordination_number": 2.98, "oxygen_bond_angstrom": 1.28, "share_of_its_oxygens_on_Si": 0.0, "share_of_its_oxygens_on_Hf": 1.0}}, "Si_O_Si_bridges": 45, "oxygens_on_one_Si": 5, "O_O_bonds": 0}, "structure_from_the_learned_potentials": {"cell_angstrom": [10.5, 10.5, 28.0], "elements": "Si O O O O O O Si O Si O O Si O Si Si O O O O O O O Si O Si Si Si O Si O O Si O Si O O O Si Si O O O O O O Si Si O O O O O O Si Si O O O O O Si Si O O O O Si O Si O Si Hf O O Hf O O Hf Hf Hf O O Hf O O Hf O O O O O O Hf Hf O O Hf O O O O O O O O Hf O O Hf O O Hf Hf O O Hf O O O O O O Hf O Hf O O O Hf O O O Hf Hf Hf Hf O O O O O Hf Hf O Be O O C O O Be O C", "tags": "1110101010101110100110010101011000111110100101100001110011010011010000012111122211122211212122121112111211122212212212112221211112122121212122221111111111", "positions_angstrom": [[6.932, 4.302, 12.21], [0.581, 0.475, 10.799], [9.875, 6.445, 14.105], [4.388, 4.452, 6.235], [2.817, 9.592, 11.6], [7.135, 4.186, 6.168], [0.8, 2.959, 11.792], [8.097, 5.47, 6.544], [6.662, 2.686, 12.106], [2.338, 1.19, 5.98], [6.468, 1.493, 9.921], [5.652, 2.505, 7.612], [5.729, 7.582, 9.776], [7.342, 6.882, 9.828], [0.237, 6.509, 12.783], [0.326, 8.301, 8.604], [7.88, 8.247, 11.948], [5.387, 7.601, 8.213], [7.51, 8.94, 7.146], [8.998, 2.088, 10.768], [3.55, 6.985, 12.368], [2.685, 3.723, 7.947], [7.8, 0.941, 7.737], [2.001, 3.923, 12.27], [9.202, 10.196, 5.591], [7.49, 1.638, 11.175], [0.176, 9.542, 5.922], [2.668, 8.337, 12.693], [9.549, 5.746, 5.843], [0.13, 2.037, 10.661], [9.733, 6.451, 11.442], [5.148, 8.707, 5.951], [6.307, 1.23, 8.384], [0.181, 9.492, 7.536], [2.006, 10.288, 10.366], [4.315, 3.467, 15.593], [9.522, 8.254, 9.597], [4.825, 6.391, 10.296], [7.33, 5.246, 9.25], [5.132, 10.328, 6.207], [7.962, 4.682, 13.336], [1.743, 5.409, 6.007], [5.978, 4.854, 8.449], [3.03, 4.642, 11.176], [0.517, 6.892, 7.814], [2.861, 1.175, 9.807], [4.172, 5.72, 11.611], [0.481, 6.482, 6.24], [0.49, 7.967, 5.454], [2.345, 2.781, 5.522], [3.814, 0.568, 5.662], [5.826, 8.926, 10.628], [1.601, 8.94, 9.461], [1.204, 5.199, 12.878], [2.765, 4.144, 6.377], [6.256, 7.944, 6.882], [7.505, 4.54, 10.657], [5.43, 4.97, 12.369], [8.501, 5.274, 8.119], [7.497, 0.207, 11.875], [6.557, 0.323, 5.544], [7.849, 10.387, 6.475], [6.635, 9.35, 12.044], [1.113, 7.858, 12.607], [1.267, 0.123, 5.35], [0.773, 2.679, 9.304], [5.297, 0.058, 7.833], [2.272, 2.344, 8.693], [1.971, 1.234, 7.563], [5.749, 4.013, 7.058], [7.004, 6.656, 6.264], [8.73, 7.52, 10.796], [9.992, 2.208, 22.215], [2.028, 4.053, 18.951], [6.986, 5.63, 17.018], [0.752, 5.706, 18.412], [9.529, 10.378, 18.179], [3.594, 3.956, 22.641], [2.152, 7.455, 21.12], [4.743, 5.705, 22.208], [4.558, 2.32, 14.153], [4.636, 7.654, 18.73], [7.268, 7.102, 19.071], [9.991, 5.707, 22.223], [5.992, 5.706, 20.623], [6.034, 0.455, 22.589], [0.777, 2.406, 18.508], [2.404, 2.35, 17.209], [8.843, 7.458, 22.65], [5.641, 9.472, 13.26], [8.846, 0.464, 22.65], [1.687, 0.463, 18.862], [8.844, 3.956, 22.645], [4.741, 9.202, 22.213], [9.352, 4.698, 14.916], [0.742, 9.2, 20.638], [7.088, 9.364, 17.263], [3.281, 4.216, 17.088], [8.058, 3.354, 15.77], [0.786, 3.958, 22.588], [4.694, 3.945, 18.483], [4.358, 5.989, 16.861], [10.008, 4.096, 18.79], [3.27, 9.204, 20.826], [1.997, 7.403, 18.962], [1.67, 9.139, 16.953], [3.17, 7.572, 17.284], [8.522, 2.208, 20.826], [0.786, 0.457, 22.588], [7.408, 7.457, 21.116], [4.525, 0.827, 18.184], [3.594, 7.455, 22.64], [9.993, 9.206, 22.225], [5.657, 5.873, 18.451], [8.521, 9.209, 20.839], [3.266, 5.706, 20.824], [0.397, 9.106, 18.542], [0.749, 2.206, 20.632], [1.941, 5.777, 16.818], [7.08, 0.573, 19.042], [0.74, 5.71, 20.636], [3.273, 2.204, 20.831], [6.035, 3.962, 22.588], [5.92, 2.302, 18.572], [3.595, 0.453, 22.644], [5.584, 9.481, 18.395], [4.026, 0.615, 14.949], [4.2, 9.248, 16.822], [3.021, 3.062, 13.154], [7.409, 0.458, 21.122], [9.928, 7.248, 18.559], [8.52, 5.708, 20.835], [6.034, 7.452, 22.584], [8.452, 5.588, 18.267], [7.406, 3.958, 21.116], [2.859, 0.356, 16.798], [4.741, 2.205, 22.22], [1.24, 1.188, 15.267], [5.995, 2.212, 20.638], [7.22, 4.011, 19.037], [0.785, 7.458, 22.598], [5.995, 9.201, 20.631], [2.156, 3.955, 21.115], [2.158, 0.454, 21.117], [9.754, 5.438, 16.692], [4.402, 9.711, 14.203], [3.162, 8.829, 14.116], [6.587, 2.217, 14.569], [0.445, 2.114, 15.556], [6.708, 1.957, 16.754], [10.347, 2.169, 16.71], [8.039, 10.299, 17.98], [0.182, 3.106, 14.734], [7.124, 2.528, 15.685]]}, "structure_after_r2SCAN": {"cell_angstrom": [10.5, 10.5, 28.0], "elements": "Si O O O O O O Si O Si O O Si O Si Si O O O O O O O Si O Si Si Si O Si O O Si O Si O O O Si Si O O O O O O Si Si O O O O O O Si Si O O O O O Si Si O O O O Si O Si O Si Hf O O Hf O O Hf Hf Hf O O Hf O O Hf O O O O O O Hf Hf O O Hf O O O O O O O O Hf O O Hf O O Hf Hf O O Hf O O O O O O Hf O Hf O O O Hf O O O Hf Hf Hf Hf O O O O O Hf Hf O Be O O C O O Be O C", "tags": "1110101010101110100110010101011000111110100101100001110011010011010000012111122211122211212122121112111211122212212212112221211112122121212122221111111111", "positions_angstrom": [[6.918, 4.282, 12.233], [0.632, 0.489, 10.807], [9.924, 6.535, 14.115], [4.388, 4.452, 6.235], [2.877, 9.567, 11.537], [7.135, 4.186, 6.168], [0.676, 3.04, 11.726], [8.097, 5.47, 6.544], [6.868, 2.657, 12.171], [2.338, 1.19, 5.98], [6.445, 1.519, 9.922], [5.652, 2.505, 7.612], [5.721, 7.572, 9.782], [7.339, 6.883, 9.816], [0.248, 6.538, 12.766], [0.326, 8.301, 8.604], [7.834, 8.223, 11.953], [5.387, 7.601, 8.213], [7.51, 8.94, 7.146], [8.998, 2.002, 10.629], [3.592, 6.976, 12.365], [2.685, 3.723, 7.947], [7.8, 0.941, 7.737], [1.924, 3.958, 12.182], [9.202, 10.196, 5.591], [7.517, 1.608, 11.149], [0.176, 9.542, 5.922], [2.697, 8.33, 12.65], [9.549, 5.746, 5.843], [0.119, 2.026, 10.616], [9.715, 6.455, 11.446], [5.148, 8.707, 5.951], [6.307, 1.23, 8.384], [0.181, 9.492, 7.536], [2.038, 10.29, 10.349], [3.494, 3.588, 15.689], [9.52, 8.252, 9.6], [4.822, 6.371, 10.271], [7.331, 5.24, 9.26], [5.132, 10.328, 6.207], [7.904, 4.836, 13.329], [1.743, 5.409, 6.007], [5.978, 4.854, 8.449], [2.968, 4.681, 11.102], [0.517, 6.892, 7.814], [2.882, 1.19, 9.789], [4.154, 5.696, 11.58], [0.481, 6.482, 6.24], [0.49, 7.967, 5.454], [2.345, 2.781, 5.522], [3.814, 0.568, 5.662], [5.801, 8.913, 10.633], [1.608, 8.948, 9.435], [1.201, 5.23, 12.856], [2.765, 4.144, 6.377], [6.256, 7.944, 6.882], [7.496, 4.535, 10.661], [5.386, 4.888, 12.3], [8.501, 5.274, 8.119], [7.501, 0.164, 11.817], [6.557, 0.323, 5.544], [7.849, 10.387, 6.475], [6.596, 9.349, 12.063], [1.141, 7.86, 12.507], [1.267, 0.123, 5.35], [0.77, 2.666, 9.264], [5.297, 0.058, 7.833], [2.272, 2.344, 8.693], [1.971, 1.234, 7.563], [5.749, 4.013, 7.058], [7.004, 6.656, 6.264], [8.715, 7.525, 10.808], [9.494, 2.381, 22.34], [1.483, 4.228, 19.104], [6.416, 5.76, 17.114], [0.224, 5.893, 18.573], [9.109, 10.673, 18.374], [3.096, 4.13, 22.766], [1.653, 7.628, 21.244], [4.244, 5.878, 22.332], [4.142, 2.442, 14.386], [4.158, 7.819, 18.875], [6.77, 7.259, 19.168], [9.492, 5.88, 22.348], [5.494, 5.879, 20.747], [5.536, 0.628, 22.714], [0.234, 2.512, 18.621], [1.924, 2.468, 17.49], [8.344, 7.631, 22.775], [5.599, 9.527, 13.273], [8.347, 0.637, 22.774], [1.256, 0.572, 19.004], [8.345, 4.129, 22.77], [4.242, 9.376, 22.338], [9.171, 4.898, 14.972], [0.243, 9.374, 20.763], [6.695, 9.554, 17.395], [2.725, 4.372, 17.307], [7.808, 3.581, 15.874], [0.287, 4.132, 22.712], [4.2, 4.074, 18.629], [3.825, 6.119, 17.054], [9.495, 4.23, 18.754], [2.771, 9.377, 20.95], [1.496, 7.598, 19.101], [1.212, 9.326, 17.068], [2.692, 7.735, 17.448], [8.023, 2.382, 20.95], [0.287, 0.63, 22.713], [6.909, 7.63, 21.241], [4.126, 0.994, 18.273], [3.095, 7.628, 22.765], [9.494, 9.38, 22.35], [5.144, 6.019, 18.615], [8.022, 9.382, 20.963], [2.768, 5.879, 20.949], [-0.07, 9.297, 18.672], [0.25, 2.379, 20.757], [1.411, 5.943, 16.989], [6.639, 0.782, 19.141], [0.242, 5.883, 20.761], [2.774, 2.377, 20.956], [5.536, 4.135, 22.713], [5.485, 2.498, 18.681], [3.096, 0.626, 22.769], [5.165, 9.632, 18.509], [3.884, 0.634, 15.037], [3.752, 9.389, 16.99], [2.917, 3.008, 12.986], [6.91, 0.632, 21.246], [9.436, 7.467, 18.662], [8.021, 5.882, 20.96], [5.535, 7.625, 22.709], [7.93, 5.774, 18.27], [6.907, 4.132, 21.241], [2.444, 0.503, 16.975], [4.242, 2.379, 22.345], [1.128, 1.414, 15.323], [5.496, 2.385, 20.762], [6.738, 4.198, 19.146], [0.286, 7.631, 22.722], [5.496, 9.375, 20.756], [1.658, 4.128, 21.24], [1.659, 0.628, 21.242], [9.247, 5.738, 16.716], [4.315, 9.795, 14.231], [3.123, 8.859, 14.075], [6.1, 2.997, 14.593], [0.242, 2.264, 15.63], [6.12, 2.442, 16.73], [10.035, 2.148, 16.698], [7.622, 10.508, 18.135], [0.03, 3.322, 14.882], [6.693, 3.027, 15.739]]}, "run_times": ["melt and quench of 2 cells with the learned potential PET-MAD, 64 runs (154 atoms): 2,190 to 4,213 s each on 4 vCPUs (AMD EPYC, Intel Xeon).", "r²SCAN relaxation, 121 runs (154 atoms): 111 to 4,008 s each on 16 vCPUs (AMD EPYC, Intel Xeon).", "HSE06 single point, 4 runs (154 atoms): 328 to 388 s each on 16 vCPUs (AMD EPYC)."]}